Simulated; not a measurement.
{"formula": "RbLiGa2Cl8", "space_group": "R-3", "property": "relaxed structure and formation energy", "method": {"name": "r²SCAN+rVV10", "program": "dft"}, "notes": ["A learned potential took the relaxation's first steps, and DFT finished it. No distortion of lower symmetry was looked for, except any that an order of spins or orbitals brings, so the crystal may be unstable against one.", "The hull is built from a list of measured and predicted phases of these elements, in the same method. Most of those were relaxed by a learned potential and then loosely by DFT, which in a few left the potential's cell as it was.", "A label such as Cl1 counts that element's sites, in the structure's order.", "The formation energy is relative to bcc Rb, bcc Li, α-Ga and Cl₂ molecules.", "Our list of phases has no other structure of this formula, so none was compared.", "The gap of a halide in r²SCAN+rVV10 is typically 25 to 35% too narrow, by our tests."], "structure": {"cell": {"a": 6.238, "c": 26.666}, "sites": [["Rb", "3a", 0, 0, 0], ["Li", "3b", 0, 0, 0.5], ["Ga", "6c", 0, 0, 0.2471], ["Cl", "6c", 0, 0, 0.329], ["Cl", "18f", 0.0004, 0.3294, 0.8898]], "relaxed_in": "r²SCAN+rVV10", "before_relaxation": {"source": "a calculated one from the Alexandria database", "space_group": "R-3", "cell": {"a": 6.441, "c": 28.494}, "sites": [["Rb", "3a", 0, 0, 0], ["Li", "3b", 0, 0, 0.5], ["Ga", "6c", 0, 0, 0.2445], ["Cl", "6c", 0, 0, 0.3221], ["Cl", "18f", 0.0036, 0.3412, 0.8886]]}}, "values": {"formation_energy_eV_per_atom": -1.741, "energy_above_hull_meV_per_atom": 0, "cohesive_energy_eV_per_atom": 3.32, "band_gap_eV": 5.2, "gap_is_direct": true, "least_direct_gap_eV": 5.2, "density_g_per_cm3": 2.86, "volume_Å3_per_atom": 24.96, "magnetic_order": "none", "dimensions_of_bonding": 3, "is_polar": false, "nearest_neighbours_Å": {"Ga–Cl": 2.18, "Li–Cl": 2.58, "Rb–Cl": 3.58}, "neighbours": {"Rb": "12 Cl (6 at 3.58 and 6 at 3.60 Å) [RbCl₁₂ cuboctahedron]", "Li": "6 Cl at 2.58 Å [LiCl₆ octahedron]", "Ga": "4 Cl (1 at 2.18 and 3 at 2.19 Å) [GaCl₄ tetrahedron]", "Cl1": "1 Ga at 2.18 Å and 3 Rb at 3.60 Å", "Cl2": "1 Ga at 2.19 Å, 1 Li at 2.58 Å and 1 Rb at 3.58 Å"}, "lowest_mixture_of_other_formulas": [{"formula": "LiGaCl4", "space_group": "P2_1/c", "share_of_atoms": 0.5, "formation_energy_eV_per_atom": -1.663, "structure_is_from": "the Materials Project"}, {"formula": "RbGaCl4", "space_group": "Pnma", "share_of_atoms": 0.5, "formation_energy_eV_per_atom": -1.806, "structure_is_from": "the Materials Project"}], "energy_above_that_mixture_meV_per_atom": -6}, "notes_on_the_results": {"notes": ["Through its 6 Cl, Li shares corners with 6 Ga. Through its 4 Cl, Ga shares corners with 3 Li. That count leaves out Rb.", "No moments survive from a start with parallel spins.", "The band gap is direct, at Γ."], "on_the_method": {"known_error": "On compounds with a large volume per atom in our tests, it missed measured formation enthalpies by 0.06 eV per atom and volumes by 1.7% on average. Its competing phases and elements may have used any of our builds. Put on one zero, their energies agreed within 0.13 meV per atom in nine of ten, but about one magnetic run in fifty ended in another state."}}, "run_times": {"relaxation_and_ground_state": ["The learned potential PET-MAD, first guess at the structure, which DFT may not use (12 atoms): 16 s on 4 vCPUs (Intel Xeon).", "r²SCAN+rVV10 single point (12 atoms, 32 k-points, spin-polarised): 6 s on 4 vCPUs (AMD EPYC).", "r²SCAN+rVV10 single point (12 atoms, 196 k-points): 9 s on 16 vCPUs (Intel Xeon).", "r²SCAN+rVV10 relaxation (12 atoms, 32 k-points, 5 steps): 8 s on 16 vCPUs (AMD EPYC).", "r²SCAN+rVV10 single point with band energies, 2 runs (12 atoms, 32 k-points): 4 s (bands at 40 k-points) and 6 s (bands at 50 k-points) on 16 vCPUs (AMD EPYC).", "Together these used 8.7 vCPU-minutes."]}}